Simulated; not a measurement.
{"formula": "LiRuSn4", "space_group": "I4/mcm", "property": "optical response and colour of a metal", "method": {"name": "r²SCAN", "program": "dft", "known_error": "In our tests on 21 metals, its reflectance near 633 nm missed the measured one by 4 percentage points in the median, but by 19 to 28 in copper, TiN and AuAl₂, and in an earlier test by 38 in VN."}, "notes": ["The spectrum is that of independent particles, without local fields or spin–orbit coupling. The free electrons' damping isn't calculated, but taken as 0.1 eV. The transitions between bands are smeared by 0.1 eV, and their lifetimes, which would smooth peaks and dips, are left out.", "A reflectance is a flat surface's at normal incidence, and the colour is that of its mirror reflection in daylight. They and ε are means over polarisations. The film is free-standing and has that mean ε, and the sunlight is AM1.5G. The sphere is far smaller than the wavelength, and a value for a range is a mean over photon energy.", "The lowest plasmon is taken as the first energy at which ε₁ rises through zero with an ε₂ under 2, or under 5 if that zero is sharp. The strongest peak of energy loss can lie far higher. Over 8 eV ε₁ often grazes zero, so the plasmon can be many eV wide, and another zero could have counted. Its energy hasn't been tested against measurement."], "structure": {"cell": {"a": 6.672, "c": 11.15}, "sites": [["Li", "4c", 0, 0, 0], ["Ru", "4a", 0, 0, 0.25], ["Sn", "16l", 0.1594, 0.6594, 0.138]], "relaxed_in": "r²SCAN", "starting_structure": "a measured one from the Crystallography Open Database"}, "values": {"unscreened_plasma_energy_of_free_electrons_eV": 3.65, "least_unscreened_plasma_energy_over_polarisations_eV": 2.94, "polarisation_of_plasmon_and_onset": "along c", "lowest_plasmon_eV": 14.67, "interband_onset_eV": null, "reflectance_percent": {"450 nm": 54, "550 nm": 53, "633 nm": 53, "650 nm": 54}, "permittivity_at_633_nm": {"ε1": 11, "ε2": 23}, "interband_ε2": {"0.5 eV": 31, "0.75 eV": 19, "1 eV": 16, "1.25 eV": 22, "1.5 eV": 24, "2 eV": 23, "3 eV": 24, "5 eV": 10}, "colour_CIELAB": {"L*": 78, "a*": 0, "b*": -1, "C*": 1}, "sunlight_absorbed_by_an_opaque_piece_percent": 46, "daylight_through_a_10_nm_film_percent": 17, "width_of_hyperbolic_range_eV": 0.0, "absorption_of_a_small_sphere_in_water_um2_per_um3": {"400 to 700 nm": 9.3, "700 to 1350 nm": 3.3}, "mean_interband_ε2_from_800_to_2500_nm": 22}, "ground_state": {"method": "r²SCAN", "program": "dft", "energy_above_hull_meV_per_atom": 0, "magnetic_order": "none"}, "notes_on_the_results": {"notes": ["The free electrons' plasma energy is 3.65 eV (2.9 across c and 4.8 along c). The plasmon is given for light polarised along c, where the crystal conducts best. That polarisation's ε₁ first rises through zero at 0.90 eV, but with an ε₂ of 24 that is too damped to count as a plasmon. The lowest zero that is sharp, or has little loss, is the plasmon at 14.67 eV.", "Up to 8 eV, the mean ε₂ of the transitions between bands has a local peak of 26 at 2.4 eV. For light polarised along c, the ε₂ of the transitions between bands is already over 1 at 0.3 eV, the lowest energy that is looked at, so no onset is given. A clear window, in which it stays under 1 just above the plasmon, is looked for only where the plasmon lies under 5 eV.", "At 633 nm, by axis, ε is 17 + 24i across c and −1.7 + 22i along c. Depending on the polarisation, it reflects 52% across c and 57% along c, a contrast of 5 points.", "The absorption of a small sphere of it in water has no strong, clear peak between 0.5 and 5 eV, but rises to 46 μm² per μm³ by 5 eV. The sphere's plasmon needs ε₁ near −3.5 and a small ε₂.", "From 1.38 eV to 2.14 eV, ε₁ is negative for one polarisation and positive for another, and that is the widest of several such stretches. But to count as hyperbolic it has to be larger in size than ε₂ in both, and no such range is 0.05 eV wide. Within that stretch it comes nearest at 1.60 eV, where ε is 24 + 21i across c and −5.9 + 29i along c."]}, "run_times": {"this_property": ["r²SCAN single point with independent-particle optics (12 atoms, 245 k-points, 81 empty bands): 40 min on 4 vCPUs (AMD EPYC)."]}}